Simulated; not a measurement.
{"series": "A surface atom takes a neighbour's end group (the atom's end groups: Cl₃; the atom's bonds to the solid: 1; the earlier steps: 2 × HCl; the group that moves: Cl)", "what_changes": "the surface and its site", "about": "These values are gathered from the members' own records, and the series may have further members that aren't given here. A pair of members is compared in the methods that have both. The methods disagree on it if two put it in opposite orders, each by more than any stated margin, and it's otherwise too close to tell if one is within that margin. Signs are counted likewise. A percentage is null where the mean size is within the margin. Agreement between methods doesn't show that they're right.", "quantities": [{"quantity": "the barrier from the lowest earlier minimum on the surface to the saddle, in eV", "methods_and_checks": ["Plane-wave PAW DFT on slabs in the DFT code, with no zero-point terms. A learned potential proposed the structures, r²SCAN+rVV10 converged them, and any other method is a single point on those. Against seven measured activation energies of eliminations from silanes, halodisilanes and germanes in the gas, r²SCAN+rVV10 with zero-point terms was off by 0.18 eV on average (8%), and missed our mark on the changes between like reactions (0.28 eV off, or about 100% of their mean size). On those molecules ωB97M-V (7%) and CCSD(T) (5%) met our marks. Taking SiF₂, SiCl₂, GeCl₂ or GeBr₂ out of a whole dimer on a perfect (100) terrace needed about twice the energy that their measured desorption temperatures imply (2.1 eV or 93% more, for an assumed prefactor of 10¹⁴ per second), which missed our mark, so a real face probably loses them by another route. RPBE has no dispersion term, so can put a state that dispersion binds, as it does a large adsorbed molecule, far too high. The methods' agreement is therefore also counted without it. A value “on a cluster” is a hybrid's on the slab, corrected to the named method on a cluster that is cut from it, and so isn't independent of that hybrid's."], "members": [{"member": "Ge(100)-(2×1), with one Cl on each dimer atom; site 1; (*Ge)GeCl₃", "note": "Its own record lists a doubt. Earlier steps left its group in a pit, and the value includes the relief of any strain there. Its layer is crowded, and the value includes that strain or its relief.", "r²SCAN+rVV10": 1.33, "HSE06-D3(BJ)": 1.44, "rev-vdW-DF2": 0.97, "RPBE": 0.38, "ωB97M-V on a cluster": 1.67}, {"member": "Ge(111), with one Cl on each top Ge atom; site 1; (*Ge)GeCl₃", "note": "Its own record lists a doubt. One of its states has partly filled levels, and so no true spin state. Earlier steps left its group in a pit, and the value includes the relief of any strain there. Its layer is crowded, and the value includes that strain or its relief.", "r²SCAN+rVV10": 0.4, "HSE06-D3(BJ)": 0.47, "rev-vdW-DF2": 0.11, "RPBE": -0.45}, {"member": "Si(100)-(2×1), with one Cl on each dimer atom; site 1; (*Si)SiCl₃", "note": "Its own record lists a doubt. Earlier steps left its group in a pit, and the value includes the relief of any strain there. Its layer is crowded, and the value includes that strain or its relief.", "r²SCAN+rVV10": 1.52, "CCSD(T) on a cluster": 1.68, "HSE06-D3(BJ)": 1.56, "rev-vdW-DF2": 1.31, "RPBE": 0.73, "ωB97M-V on a cluster": 1.68}, {"member": "Si(111), with one Cl on each top Si atom; site 1; (*Si)SiCl₃", "note": "Its own record lists a doubt. Earlier steps left its group in a pit, and the value includes the relief of any strain there. Its layer is crowded, and the value includes that strain or its relief.", "r²SCAN+rVV10": 0.43, "HSE06-D3(BJ)": 0.46, "rev-vdW-DF2": 0.28, "RPBE": -0.21}, {"member": "Si₀.₅Ge₀.₅(100)-(2×1), with one Cl on each dimer atom; site 1; (*Si)SiCl₃", "note": "Its own record lists a doubt. Earlier steps left its group in a pit, and the value includes the relief of any strain there. Its layer is crowded, and the value includes that strain or its relief.", "r²SCAN+rVV10": 1.28, "HSE06-D3(BJ)": 1.32, "rev-vdW-DF2": 1.06, "RPBE": 0.62, "ωB97M-V on a cluster": 1.43}], "agreement": {"margin": 0.03, "all methods but RPBE and ωB97M-V on a cluster and CCSD(T) on a cluster": {"on_each_member's_sign": {"agree": 5, "disagree": 0}, "on_each_pair's_order": {"agree": 8, "disagree": 1, "too_close_to_tell": 1}}, "all methods": {"on_each_member's_sign": {"agree": 3, "disagree": 2}, "on_each_pair's_order": {"agree": 7, "disagree": 1, "too_close_to_tell": 2}}, "HSE06-D3(BJ) against r²SCAN+rVV10": {"on_each_member's_sign": {"agree": 5, "disagree": 0}, "on_each_pair's_order": {"agree": 9, "disagree": 0, "too_close_to_tell": 1}, "mean_difference": 0.058, "mean_absolute_difference_as_percent_of_the_mean_size": 5.8, "mean_absolute_difference_in_changes_between_members_as_percent_of_their_mean_size": 6.1}, "rev-vdW-DF2 against r²SCAN+rVV10": {"on_each_member's_sign": {"agree": 5, "disagree": 0}, "on_each_pair's_order": {"agree": 8, "disagree": 1, "too_close_to_tell": 1}, "mean_difference": -0.246, "mean_absolute_difference_as_percent_of_the_mean_size": 24.8, "mean_absolute_difference_in_changes_between_members_as_percent_of_their_mean_size": 15.9}, "RPBE against r²SCAN+rVV10": {"on_each_member's_sign": {"agree": 3, "disagree": 2}, "on_each_pair's_order": {"agree": 8, "disagree": 1, "too_close_to_tell": 1}, "mean_difference": -0.778, "mean_absolute_difference_as_percent_of_the_mean_size": 78.4, "mean_absolute_difference_in_changes_between_members_as_percent_of_their_mean_size": 25.8}, "ωB97M-V on a cluster against r²SCAN+rVV10": {"on_each_member's_sign": {"agree": 3, "disagree": 0}, "on_each_pair's_order": {"agree": 2, "disagree": 0, "too_close_to_tell": 1}, "mean_difference": 0.217, "mean_absolute_difference_as_percent_of_the_mean_size": 15.7, "mean_absolute_difference_in_changes_between_members_as_percent_of_their_mean_size": 79.2}}}, {"quantity": "the largest rise on the whole way from the reactants to the products, any desorption included, in eV", "methods_and_checks": ["Plane-wave PAW DFT on slabs in the DFT code, with no zero-point terms. A learned potential proposed the structures, r²SCAN+rVV10 converged them, and any other method is a single point on those. Against seven measured activation energies of eliminations from silanes, halodisilanes and germanes in the gas, r²SCAN+rVV10 with zero-point terms was off by 0.18 eV on average (8%), and missed our mark on the changes between like reactions (0.28 eV off, or about 100% of their mean size). On those molecules ωB97M-V (7%) and CCSD(T) (5%) met our marks. Taking SiF₂, SiCl₂, GeCl₂ or GeBr₂ out of a whole dimer on a perfect (100) terrace needed about twice the energy that their measured desorption temperatures imply (2.1 eV or 93% more, for an assumed prefactor of 10¹⁴ per second), which missed our mark, so a real face probably loses them by another route. RPBE has no dispersion term, so can put a state that dispersion binds, as it does a large adsorbed molecule, far too high. The methods' agreement is therefore also counted without it. A value “on a cluster” is a hybrid's on the slab, corrected to the named method on a cluster that is cut from it, and so isn't independent of that hybrid's."], "members": [{"member": "Ge(100)-(2×1), with one Cl on each dimer atom; site 1; (*Ge)GeCl₃", "note": "Its own record lists a doubt. Earlier steps left its group in a pit, and the value includes the relief of any strain there. Its layer is crowded, and the value includes that strain or its relief.", "r²SCAN+rVV10": 1.33, "HSE06-D3(BJ)": 1.44, "rev-vdW-DF2": 0.97, "RPBE": 0.38, "ωB97M-V on a cluster": 1.67}, {"member": "Ge(111), with one Cl on each top Ge atom; site 1; (*Ge)GeCl₃", "note": "Its own record lists a doubt. One of its states has partly filled levels, and so no true spin state. Earlier steps left its group in a pit, and the value includes the relief of any strain there. Its layer is crowded, and the value includes that strain or its relief.", "r²SCAN+rVV10": 0.47, "HSE06-D3(BJ)": 0.68, "rev-vdW-DF2": 0.31, "RPBE": 0.0}, {"member": "Si(100)-(2×1), with one Cl on each dimer atom; site 1; (*Si)SiCl₃", "note": "Its own record lists a doubt. Earlier steps left its group in a pit, and the value includes the relief of any strain there. Its layer is crowded, and the value includes that strain or its relief.", "r²SCAN+rVV10": 1.52, "CCSD(T) on a cluster": 1.68, "HSE06-D3(BJ)": 1.56, "rev-vdW-DF2": 1.31, "RPBE": 0.73, "ωB97M-V on a cluster": 1.68}, {"member": "Si(111), with one Cl on each top Si atom; site 1; (*Si)SiCl₃", "note": "Its own record lists a doubt. Earlier steps left its group in a pit, and the value includes the relief of any strain there. Its layer is crowded, and the value includes that strain or its relief. In r²SCAN+rVV10 its surface after the step lies 0.17 eV above the lowest product found, so a better way to the gas may need up to that much less.", "r²SCAN+rVV10": 0.56, "HSE06-D3(BJ)": 0.73, "rev-vdW-DF2": 0.56, "RPBE": 0.14}, {"member": "Si₀.₅Ge₀.₅(100)-(2×1), with one Cl on each dimer atom; site 1; (*Si)SiCl₃", "note": "Its own record lists a doubt. Earlier steps left its group in a pit, and the value includes the relief of any strain there. Its layer is crowded, and the value includes that strain or its relief.", "r²SCAN+rVV10": 1.28, "HSE06-D3(BJ)": 1.32, "rev-vdW-DF2": 1.06, "RPBE": 0.62, "ωB97M-V on a cluster": 1.43}], "agreement": {"margin": 0.03, "all methods but RPBE and ωB97M-V on a cluster and CCSD(T) on a cluster": {"on_each_member's_sign": {"agree": 5, "disagree": 0}, "on_each_pair's_order": {"agree": 9, "disagree": 1}}, "all methods": {"on_each_member's_sign": {"agree": 4, "disagree": 0, "too_close_to_tell": 1}, "on_each_pair's_order": {"agree": 8, "disagree": 1, "too_close_to_tell": 1}}, "HSE06-D3(BJ) against r²SCAN+rVV10": {"on_each_member's_sign": {"agree": 5, "disagree": 0}, "on_each_pair's_order": {"agree": 10, "disagree": 0}, "mean_difference": 0.114, "mean_absolute_difference_as_percent_of_the_mean_size": 11.0, "mean_absolute_difference_in_changes_between_members_as_percent_of_their_mean_size": 16.4}, "rev-vdW-DF2 against r²SCAN+rVV10": {"on_each_member's_sign": {"agree": 5, "disagree": 0}, "on_each_pair's_order": {"agree": 9, "disagree": 1}, "mean_difference": -0.19, "mean_absolute_difference_as_percent_of_the_mean_size": 18.4, "mean_absolute_difference_in_changes_between_members_as_percent_of_their_mean_size": 27.2}, "RPBE against r²SCAN+rVV10": {"on_each_member's_sign": {"agree": 4, "disagree": 0, "too_close_to_tell": 1}, "on_each_pair's_order": {"agree": 9, "disagree": 1}, "mean_difference": -0.658, "mean_absolute_difference_as_percent_of_the_mean_size": 63.8, "mean_absolute_difference_in_changes_between_members_as_percent_of_their_mean_size": 48.1}, "ωB97M-V on a cluster against r²SCAN+rVV10": {"on_each_member's_sign": {"agree": 3, "disagree": 0}, "on_each_pair's_order": {"agree": 2, "disagree": 0, "too_close_to_tell": 1}, "mean_difference": 0.217, "mean_absolute_difference_as_percent_of_the_mean_size": 15.7, "mean_absolute_difference_in_changes_between_members_as_percent_of_their_mean_size": 79.2}}}, {"quantity": "the reaction energy, in eV", "methods_and_checks": ["Plane-wave PAW DFT on slabs in the DFT code, with no zero-point terms. A learned potential proposed the structures, r²SCAN+rVV10 converged them, and any other method is a single point on those. Against seven measured activation energies of eliminations from silanes, halodisilanes and germanes in the gas, r²SCAN+rVV10 with zero-point terms was off by 0.18 eV on average (8%), and missed our mark on the changes between like reactions (0.28 eV off, or about 100% of their mean size). On those molecules ωB97M-V (7%) and CCSD(T) (5%) met our marks. Taking SiF₂, SiCl₂, GeCl₂ or GeBr₂ out of a whole dimer on a perfect (100) terrace needed about twice the energy that their measured desorption temperatures imply (2.1 eV or 93% more, for an assumed prefactor of 10¹⁴ per second), which missed our mark, so a real face probably loses them by another route. RPBE has no dispersion term, so can put a state that dispersion binds, as it does a large adsorbed molecule, far too high. The methods' agreement is therefore also counted without it. A value “on a cluster” is a hybrid's on the slab, corrected to the named method on a cluster that is cut from it, and so isn't independent of that hybrid's."], "members": [{"member": "Ge(100)-(2×1), with one Cl on each dimer atom; site 1; (*Ge)GeCl₃", "note": "Its own record lists a doubt. Earlier steps left its group in a pit, and the value includes the relief of any strain there. Its layer is crowded, and the value includes that strain or its relief.", "r²SCAN+rVV10": 1.12, "HSE06-D3(BJ)": 1.35, "rev-vdW-DF2": 0.74, "RPBE": -0.95, "ωB97M-V on a cluster": 1.27}, {"member": "Ge(111), with one Cl on each top Ge atom; site 1; (*Ge)GeCl₃", "note": "Its own record lists a doubt. One of its states has partly filled levels, and so no true spin state. Earlier steps left its group in a pit, and the value includes the relief of any strain there. Its layer is crowded, and the value includes that strain or its relief.", "r²SCAN+rVV10": 0.26, "HSE06-D3(BJ)": 0.43, "rev-vdW-DF2": -0.06, "RPBE": -2.06, "ωB97M-V on a cluster": 0.32}, {"member": "Si(100)-(2×1), with one Cl on each dimer atom; site 1; (*Si)SiCl₃", "note": "Its own record lists a doubt. Earlier steps left its group in a pit, and the value includes the relief of any strain there. Its layer is crowded, and the value includes that strain or its relief.", "r²SCAN+rVV10": 1.07, "CCSD(T) on a cluster": 1.16, "HSE06-D3(BJ)": 1.35, "rev-vdW-DF2": 0.93, "RPBE": -0.89, "ωB97M-V on a cluster": 1.26}, {"member": "Si(111), with one Cl on each top Si atom; site 1; (*Si)SiCl₃", "note": "Its own record lists a doubt. Earlier steps left its group in a pit, and the value includes the relief of any strain there. Its layer is crowded, and the value includes that strain or its relief. It's to the lowest product found. The path's own is +0.02 eV in r²SCAN+rVV10.", "r²SCAN+rVV10": -0.15, "CCSD(T) on a cluster": 0.0, "HSE06-D3(BJ)": 0.13, "rev-vdW-DF2": -0.25, "RPBE": -2.4, "ωB97M-V on a cluster": 0.0}, {"member": "Si₀.₅Ge₀.₅(100)-(2×1), with one Cl on each dimer atom; site 1; (*Si)SiCl₃", "note": "Its own record lists a doubt. Earlier steps left its group in a pit, and the value includes the relief of any strain there. Its layer is crowded, and the value includes that strain or its relief.", "r²SCAN+rVV10": 0.53, "HSE06-D3(BJ)": 0.82, "rev-vdW-DF2": 0.29, "RPBE": -1.46, "ωB97M-V on a cluster": 0.71}], "agreement": {"margin": 0.03, "all methods but RPBE and ωB97M-V on a cluster and CCSD(T) on a cluster": {"on_each_member's_sign": {"agree": 3, "disagree": 2}, "on_each_pair's_order": {"agree": 9, "disagree": 1}}, "all methods": {"on_each_member's_sign": {"agree": 0, "disagree": 5}, "on_each_pair's_order": {"agree": 9, "disagree": 1}}, "HSE06-D3(BJ) against r²SCAN+rVV10": {"on_each_member's_sign": {"agree": 4, "disagree": 1}, "on_each_pair's_order": {"agree": 9, "disagree": 0, "too_close_to_tell": 1}, "mean_difference": 0.25, "mean_absolute_difference_as_percent_of_the_mean_size": 39.9, "mean_absolute_difference_in_changes_between_members_as_percent_of_their_mean_size": 8.7}, "rev-vdW-DF2 against r²SCAN+rVV10": {"on_each_member's_sign": {"agree": 4, "disagree": 1}, "on_each_pair's_order": {"agree": 9, "disagree": 1}, "mean_difference": -0.236, "mean_absolute_difference_as_percent_of_the_mean_size": 37.7, "mean_absolute_difference_in_changes_between_members_as_percent_of_their_mean_size": 22.1}, "RPBE against r²SCAN+rVV10": {"on_each_member's_sign": {"agree": 1, "disagree": 4}, "on_each_pair's_order": {"agree": 9, "disagree": 1}, "mean_difference": -2.12, "mean_absolute_difference_as_percent_of_the_mean_size": 338.3, "mean_absolute_difference_in_changes_between_members_as_percent_of_their_mean_size": 29.3}, "ωB97M-V on a cluster against r²SCAN+rVV10": {"on_each_member's_sign": {"agree": 4, "disagree": 0, "too_close_to_tell": 1}, "on_each_pair's_order": {"agree": 9, "disagree": 0, "too_close_to_tell": 1}, "mean_difference": 0.146, "mean_absolute_difference_as_percent_of_the_mean_size": 23.3, "mean_absolute_difference_in_changes_between_members_as_percent_of_their_mean_size": 8.7}, "CCSD(T) on a cluster against r²SCAN+rVV10": {"on_each_member's_sign": {"agree": 1, "disagree": 0, "too_close_to_tell": 1}, "on_each_pair's_order": {"agree": 1, "disagree": 0}, "mean_difference": 0.12, "mean_absolute_difference_as_percent_of_the_mean_size": 19.7, "mean_absolute_difference_in_changes_between_members_as_percent_of_their_mean_size": 4.9}}}]}